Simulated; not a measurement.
{"formula": "NaLiS", "space_group": "P4/nmm", "property": "band gap", "method": {"name": "HSE06, without phonons or spin–orbit coupling, but for the values that name the coupling", "program": "dft"}, "values": {"band_gap_eV": 4.21, "gap_type": "direct", "valence_top_at": "Γ", "conduction_bottom_at": "Γ", "least_direct_gap_eV": 4.21, "band_gap_with_spin_orbit_eV": 4.18}, "structure": {"origin_choice": 2, "cell": {"a": 4.011, "c": 6.495}, "sites": [["Na", "2c", 0.25, 0.25, 0.3509], ["Li", "2a", 0.75, 0.25, 0], ["S", "2c", 0.25, 0.25, 0.783]], "relaxed_in": "r²SCAN", "starting_structure": "a calculated one from the Materials Project"}, "ground_state": {"method": "r²SCAN", "program": "dft", "energy_above_hull_meV_per_atom": 0, "band_gap_eV": 3.88, "magnetic_order": "none"}, "notes_on_the_results": {"notes": ["The gap with spin–orbit coupling is HSE06's, less the 0.03 eV that the coupling takes from the gap in r²SCAN on this structure."], "on_the_method": {"known_error": "In our tests on crystals other than halides to which it gave 4 to 6 eV, HSE06 missed 14 measured band gaps by 0.4 eV on average, nearly always too narrow, and 28 edges of absorption by as much, either way."}}, "run_times": {"this_property": ["HSE06 single point with band energies (6 atoms, 75 k-points, bands at 4 k-points): 6 s on 16 vCPUs (AMD EPYC).", "r²SCAN+SOC single point with band energies (6 atoms, 96 k-points, with a search for the band edges over many further k-points): 4 s on 16 vCPUs (AMD EPYC).", "Together these used 2.7 vCPU-minutes.", "Of these, the runs added for a study of the band edges with spin–orbit coupling (methods run: r²SCAN+SOC) used 64 vCPU-seconds.", "A calculation may also rest on runs that weren't added for it."]}}